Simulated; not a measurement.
{"formula": "Pb3Fe2(PO4)4", "space_group": "P2_1/c", "property": "band gap", "method": {"name": "HSE06, without phonons or spin–orbit coupling, but for the values that name the coupling", "program": "dft", "known_error": "In our tests on 44 magnetic insulators of 3d metals, HSE06 missed the measured gap, mostly an edge of absorption, by 0.7 eV on average, and was usually too wide."}, "notes": ["HSE06's band edges were sought on its k-mesh, at points where the ground state's bands lie at or near their edges, and where its own levels pointed to a narrower gap. So a place that symmetry doesn't fix is usually taken from those bands, and is only rough.", "Excitations within a partly filled d shell can absorb light far below this gap.", "That is with the moments along c, and is only an estimate, since a magnet's band edges may be other states in the two methods.", "Coordinates of k are in the reciprocal axes of the conventional cell.", "The remaining notes are on the crystal's structure and ground state.", "r²SCAN+U can choose the wrong magnetic order, or give one to a crystal that really has none."], "values": {"band_gap_eV": 3.59, "gap_type": "indirect, but nearly direct", "valence_top_at": "near k = (0, 0.33, 0)", "conduction_bottom_at": "zone-boundary point k = (0.5, 0.5, 0)", "least_direct_gap_eV": 3.62, "least_direct_gap_at": "near k = (0, 0.33, 0)", "band_gap_with_spin_orbit_eV": 3.56, "sizes_of_the_largest_moments_within_atomic_spheres_μB": {"Fe": 4.11}}, "structure": {"cell": {"a": 9.033, "b": 9.1, "c": 9.358, "beta": 116.87}, "sites": [["Pb", "2a", 0, 0, 0], ["Pb", "4e", 0.3011, 0.208, 0.5326], ["Fe", "4e", 0.2462, 0.6327, 0.2428], ["P", "4e", 0.0191, 0.6375, 0.8437], ["P", "4e", 0.4258, 0.5886, 0.6394], ["O", "4e", 0.0789, 0.0034, 0.756], ["O", "4e", 0.0911, 0.7062, 0.7367], ["O", "4e", 0.0984, 0.2537, 0.1325], ["O", "4e", 0.1575, 0.5893, 0.0063], ["O", "4e", 0.3133, 0.0422, 0.1257], ["O", "4e", 0.389, 0.0469, 0.758], ["O", "4e", 0.3955, 0.6477, 0.4765], ["O", "4e", 0.4053, 0.7146, 0.7399]], "relaxed_in": "r²SCAN+U (U = 2.5 eV on Fe)", "starting_structure": "a measured one from the Crystallography Open Database"}, "ground_state": {"method": "r²SCAN+U", "program": "dft", "energy_above_hull_meV_per_atom": 0, "band_gap_eV": 2.68, "band_gap_with_spin_orbit_eV": 2.64, "magnetic_order": "antiferromagnetic"}, "notes_on_the_results": {"notes": ["The gap with spin–orbit coupling is HSE06's, less the 0.03 eV that the coupling takes from the gap in r²SCAN+U on this structure."]}, "run_times": {"this_property": ["HSE06 single point with band energies (50 atoms, 20 k-points, bands at 7 k-points, spin-polarised): 2.4 min on 32 vCPUs (AMD EPYC)."]}}